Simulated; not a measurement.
{"formula": "GdNiGe3", "space_group": "Cmmm", "property": "surface energy and work function", "of": {"face": "(0 1 0)", "termination": "2 Ge, with Ni at 1.13 Å beneath it as cut"}, "method": {"name": "r²SCAN on a slab", "program": "dft", "known_error": "In our r²SCAN tests on four faces of Fe and Ni, work functions were 0.25 to 1.0 eV too low, and Fe's mean surface energy matched measurement; other magnets' are untested."}, "notes": ["The slab was started in the crystal's magnetic order, and no other was tried at the face.", "The surface stress is rough: in our test on one face of a metal, it went from 0.8 to 1.9 N/m with the mesh and the thickness.", "The moments are sizes, for each element's outermost atoms, however deep those lie. Each is within a sphere whose radius is about 0.4 of its atom's shortest bond, so a change in that bond at the face changes the value by that alone.", "The cut breaks 11.9 Ge–Ge (2.46 Å) bonds per nm², for the two new faces together.", "The slab is bare and stoichiometric. A learned potential (PET-OMat, with Tb for Gd) chose its cut and starting positions, from which r²SCAN relaxed it. A reconstruction may have been missed, and no other thickness was tried.", "The remaining notes are on the crystal's structure and ground state.", "r²SCAN can choose the wrong magnetic order in a metal."], "structure": {"cell": {"a": 4.088, "b": 21.544, "c": 4.104}, "sites": [["Gd", "4i", 0, 0.1685, 0], ["Ni", "4j", 0, 0.3904, 0.5], ["Ge", "4i", 0, 0.4429, 0], ["Ge", "4j", 0, 0.0572, 0.5], ["Ge", "4j", 0, 0.2838, 0.5]], "relaxed_in": "r²SCAN", "starting_structure": "a calculated one from the Materials Project", "slab": {"atoms": 10, "thickness_A": 10.8, "surface_cell": {"a": 4.1, "b": 4.09, "gamma": 90.0}}}, "values": {"surface_energy_J_per_m2": 1.64, "work_function_eV": 5.24, "tensile_surface_stress_averaged_over_directions_N_per_m": 1.4, "outer_atoms_move_out_from_slab_middle_A": {"Ge": {"least": -0.07, "greatest": 0.38}}, "moment_within_spheres_of_topmost_atoms_μB": {"Gd": 7.13}, "their_moment_within_spheres_in_the_crystal_μB": {"Gd": 7.1}}, "ground_state": {"method": "r²SCAN", "program": "dft", "energy_above_hull_meV_per_atom": 0, "magnetic_order": "antiferromagnetic"}, "run_times": {"this_property": ["The learned potential PET-OMat, first guess at the structure, which DFT may not use (10 atoms): 13 s on 4 vCPUs (Intel Xeon).", "The learned potential PET-OMat, screening and relaxations of candidate slabs, 3 runs (at most 96 atoms): from 41 s (1 face) to 4.9 min (14 faces) on 16 vCPUs (AMD EPYC), summing to 6.7 min.", "r²SCAN relaxation in a fixed cell, 3 runs (spin-polarised, cell with vacuum): from 62 s (10 atoms, 81 k-points, 11 steps) to 5.7 min (40 atoms, 28 k-points, 6 steps) on 16 vCPUs (AMD EPYC), summing to 12 min.", "r²SCAN single point, 6 runs (spin-polarised): from 39 s (10 atoms, 196 k-points, cell with vacuum) to 5.9 min (30 atoms, 70 k-points, cell with vacuum) on 16 vCPUs, summing to 16 min.", "Together these used 9.1 vCPU-hours.", "These runs were for 3 cuts of its faces together."]}}